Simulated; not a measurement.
{"formula": "HgIn2Te4", "space_group": "I-4", "property": "the gap's shift by zero-point motion and by warming, and its slope", "method": {"name": "the gap with temperature, starting from the crystal as relaxed in r²SCAN+rVV10", "program": "VASP 6.6.1; our DFT code; the learned potential PET-OMAD; the learned potential PET-MAD", "settings": {"functional": "r2SCAN"}, "run_in": "r²SCAN", "by_quantity": ["band gap: r²SCAN+rVV10's gap plus its shift to 300 K, by r²SCAN's harmonic phonons, and in part a learned potential's expansion of a structure that it relaxed and DFT didn't", "slope of the gap with temperature, zero-point shift of the gap: r²SCAN's harmonic phonons, and in part a learned potential's expansion of a structure that it relaxed and DFT didn't"], "in_general": "Second-order perturbation theory (Allen, Heine and Cardona, non-adiabatic) shifts the ground state's band edges by PBEsol's or r²SCAN's harmonic phonons, corrected for long polar waves. Thermal expansion comes from a learned potential, which relaxes the crystal itself, and its effect from the ground state's method. Anharmonicity, spin–orbit coupling and excitons are omitted. PBE's zero-point shifts mostly lie within 25% of measured ones (Miglio and others, 2020), and slopes are usually too gentle. A run that names no functional takes r²SCAN where the tool allows that for the crystal, and otherwise PBEsol. In our tests on 15 crystals, r²SCAN's zero-point shifts were 40% over measured ones at the median. PBEsol's shifts are ABINIT's or Quantum ESPRESSO 7.5's, with our own pseudopotentials. r²SCAN's are VASP's, from displaced supercells. Our scripts join the sums and work out α, the expansion, supercells' force constants and, outside ABINIT, the longest waves.", "caveats": ["Two orderings of Hg and In have been reported. This is the one in I-4, and the one in I-42m is calculated apart."]}, "structure": {"cell": {"a": 6.284, "c": 12.457}, "sites": [["Hg", "2a", 0, 0, 0], ["In", "2b", 0, 0, 0.5], ["In", "2c", 0, 0.5, 0.25], ["Te", "8g", 0.2221, 0.2732, 0.6383]], "relaxed_in": "r²SCAN+rVV10", "starting_structure": "a measured one from the Crystallography Open Database"}, "values": {"zero-point_shift_of_the_gap_with_r²SCAN's_phonons_in_meV": -37, "shift_of_the_gap_at_300_K_from_the_static_crystal's_with_r²SCAN's_phonons_in_meV": -146, "change_of_the_gap_with_temperature_near_300_K_with_r²SCAN's_phonons_in_meV/K": -0.452, "change_of_the_gap_with_temperature_near_300_K_at_a_fixed_lattice_with_r²SCAN's_phonons_in_meV/K": -0.357, "zero-point_shift_of_the_gap_at_a_fixed_lattice_with_r²SCAN's_phonons_in_meV": -33, "shift_of_the_gap_at_300_K_at_a_fixed_lattice_with_r²SCAN's_phonons_in_meV": -122, "band_gap_at_300_K_with_r²SCAN's_phonons_in_eV": 0.82, "Fröhlich_coupling_α_of_the_more_strongly_coupled_carrier_with_r²SCAN's_phonons": 0.6}, "notes_on_the_results": {"notes": ["The gap with temperature, by the non-adiabatic theory of Allen, Heine and Cardona in VASP, with r²SCAN's electrons and harmonic phonons in the ground state's own cell. Between the ground state's band edges this calculation has a gap of 0.97 eV.", "At a fixed lattice, zero-point motion moves the valence edge (at Γ) by +17 meV and the conduction edge (at Γ) by −16, and so the gap by −33. At 300 K these are +54, −68 and −122 meV.", "For comparison, the long-range field of polar phonons alone would bind a hole by 9 meV (α = 0.58, with ⟨√m⟩² = 0.39 electron masses), and an electron by 5 meV (α = 0.3, with ⟨√m⟩² = 0.1 electron masses). That is Fröhlich's αħω, with ε∞ = 9.7, ε₀ = 13.8 and a mean polar phonon of 16 meV. The Born charges and ε∞ are by perturbation theory in our DFT code, with r²SCAN.", "The phonons' mean energy is 12 meV. The atoms' root mean square displacements along one axis at 0 and 300 K are, in pm: In 4.4 and 13.3; Te 4.3 and 12.8; Hg 4.5 and 16.0.", "The thermal expansion is by the quasi-harmonic approximation to first order, in the learned potential PET-OMAD, on a structure that the potential relaxed and DFT didn't. Put on the ground state's own cell, it changes the volume by +0.34% at 0 K and +1.88% at 300 K, by which temperature it has changed a by +0.18% and c by +1.51%. In r²SCAN+rVV10 that moves the gap by −4 and −25 meV, with a slope of −0.096 meV/K near 300 K. A second learned potential, PET-MAD, gives its own expansion, likewise of a structure that it relaxed, by which the gap in r²SCAN+rVV10 moves by −3 and −11 meV, with a slope of −0.036 meV/K. Such potentials' expansions are typically 10 to 20% off measurement, and they often err on which axis expands more.", "In all, the gap lies −37 meV from the static crystal's at 0 K, and −146 meV at 300 K. Near 300 K it changes by −0.452 meV/K: −0.357 by vibrations and −0.096 by expansion. With r²SCAN+rVV10's static gap of 0.96 eV, that leaves 0.82 eV at 300 K.", "The phonons were calculated in one supercell, of 56 atoms and with one wave vector for its electrons, and interpolated to a mesh of 16×16×16, with a correction for longer polar waves. Halving that mesh moves the shifts at 0 and 300 K by 8 and 1 meV, and the slope by 0.03 meV/K. The interpolation has the atoms' dipoles but not their quadrupoles, which overstates the piezoelectric coupling to sound, and can steepen the gap's fall by a few hundredths of a meV/K. Spin–orbit coupling is left out, which with Te and Hg can change an edge and its shift."], "on_the_method": {"caveats": ["A second learned potential, PET-MAD, gives its own expansion, likewise of a structure that it relaxed, by which the gap in r²SCAN+rVV10 moves by −3 and −11 meV, with a slope of −0.036 meV/K. Such potentials' expansions are typically 10 to 20% off measurement, and they often err on which axis expands more."]}}, "run_times": {"this_calculation": ["Our DFT code, r²SCAN single point (7 atoms, 5×5×5 k-mesh): 9 s on 4 vCPUs (AMD EPYC).", "Our DFT code, r²SCAN DFPT permittivity and Born charges with their ground state (7 atoms, 5×5×5 k-mesh, 9×9×9 k-mesh for the density and further k-points of its own for the field's response): 79 s on 16 vCPUs (AMD EPYC).", "The learned potential PET-OMAD, relaxation, and quasi-harmonic phonons in supercells (7-atom unit cell): 73 s on 4 vCPUs (Intel Xeon).", "Our DFT code, r²SCAN+rVV10 single point, 7 runs (7 atoms, 144 k-points): 15 to 16 s each on 4 vCPUs (AMD EPYC), summing to 1.9 min.", "Our DFT code, r²SCAN+rVV10 single point with band energies, 7 runs (7 atoms, 5×5×5 k-mesh, bands at 37 k-points): 20 to 22 s each on 4 vCPUs (AMD EPYC), summing to 2.4 min.", "The learned potential PET-MAD, relaxation, and quasi-harmonic phonons in supercells (7-atom unit cell): 85 s on 4 vCPUs (Intel Xeon)."]}}